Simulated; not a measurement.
{"series": "Wet etching of Si(NH₂)(OH)₂–OSiH₃, with 3 further water molecules", "what_changes": "the etchant", "about": "These values are gathered from the members' own records, and the series may have further members that aren't given here. A pair of members is compared in the methods that have both. The methods disagree on it if two put it in opposite orders, each by more than any stated margin, and it's otherwise too close to tell if one is within that margin. Signs are counted likewise. A percentage is null where the mean size is within the margin. Agreement between methods doesn't show that they're right.", "quantities": [{"quantity": "the free-energy barrier at 25 °C, in kJ/mol, as the largest rise from the separate reactants, their complex or an intermediate", "methods_and_checks": ["Each cluster is a free molecule, whose name gives the bond that breaks after a dash, or as atoms 1 and 2 of its SMILES, and one step's rate isn't a film's etch rate. The functionals' values are def2-TZVPD single points by PySCF 2.15.1, in SMD water unless another continuum is named, on B3LYP-D4's structures, which a learned potential proposed, and with B3LYP-D4's vibrations. Any CCSD(T) is Psi4 1.11's DLPNO, with MP2's correction to the basis limit and ωB97M-V's solvation. The separate reactants are the cluster alone, and the etchant with its waters, each at 1 mol/L but for water, which is pure. Every method's barrier is along the path whose top is the lowest found by ωB97M-V, though it may start from a minimum beside that path, and every method's highest free energy is on that same path, which needn't be the lowest by the other methods. These calculations missed their check against measurements. ωB97M-V's barriers are 13 kJ/mol (17%) off on average for molecules in water, and order 49 of 53 clearly different pairs rightly, but its differences are about as far off as the measured ones are large. Against films' etch rates it's 27 kJ/mol (30%) off for Si, Ge and their compounds, and 44 (54%) too low for metals' oxides. It orders only 24 of 35 clear pairs of films rightly, and wrongly makes nitride faster than silica in dilute HF, and Ge slower than Si in H₂O₂.", {"for": ["OH⁻", "H₃O⁺ (hydrolysis)", "water, helped by H₃PO₄", "water, helped by NH₃", "OH⁻ with N(CH₃)₄⁺"], "about": "Water's own path also runs in such a bath, so a barrier above water's doesn't mean that this etchant slows the step."}, {"for": ["two HF", "HF with H₃O⁺", "F⁻ with NH₄⁺", "HF₂⁻ with NH₄⁺", "HF with HCl", "HF with H₃PO₄", "H₃PO₄ with H₃O⁺", "OH⁻ with N(CH₃)₄⁺"], "about": "The etchant's parts start together, and the cost of bringing them together from a dilute bath is left out."}]}, {"quantity": "the path's highest free energy above the separate reactants at 25 °C, in kJ/mol", "methods_and_checks": ["Each cluster is a free molecule, whose name gives the bond that breaks after a dash, or as atoms 1 and 2 of its SMILES, and one step's rate isn't a film's etch rate. The functionals' values are def2-TZVPD single points by PySCF 2.15.1, in SMD water unless another continuum is named, on B3LYP-D4's structures, which a learned potential proposed, and with B3LYP-D4's vibrations. Any CCSD(T) is Psi4 1.11's DLPNO, with MP2's correction to the basis limit and ωB97M-V's solvation. The separate reactants are the cluster alone, and the etchant with its waters, each at 1 mol/L but for water, which is pure. Every method's barrier is along the path whose top is the lowest found by ωB97M-V, though it may start from a minimum beside that path, and every method's highest free energy is on that same path, which needn't be the lowest by the other methods. These calculations missed their check against measurements. ωB97M-V's barriers are 13 kJ/mol (17%) off on average for molecules in water, and order 49 of 53 clearly different pairs rightly, but its differences are about as far off as the measured ones are large. Against films' etch rates it's 27 kJ/mol (30%) off for Si, Ge and their compounds, and 44 (54%) too low for metals' oxides. It orders only 24 of 35 clear pairs of films rightly, and wrongly makes nitride faster than silica in dilute HF, and Ge slower than Si in H₂O₂.", {"for": ["OH⁻", "H₃O⁺ (hydrolysis)", "water, helped by H₃PO₄", "water, helped by NH₃", "OH⁻ with N(CH₃)₄⁺"], "about": "Water's own path also runs in such a bath, so a barrier above water's doesn't mean that this etchant slows the step."}, {"for": ["two HF", "HF with H₃O⁺", "F⁻ with NH₄⁺", "HF₂⁻ with NH₄⁺", "HF with HCl", "HF with H₃PO₄", "H₃PO₄ with H₃O⁺", "OH⁻ with N(CH₃)₄⁺"], "about": "The etchant's parts start together, and the cost of bringing them together from a dilute bath is left out."}], "members": [{"member": "water", "ωB97M-V": 59.7, "PBE0-D3(BJ)": 55.3, "r²SCAN-D4": 44.1, "LC-ωPBE-D3(BJ)": 59.3, "CCSD(T)": 67.6, "ωB97M-V in C-PCM": 64.8}, {"member": "OH⁻", "ωB97M-V": 37.9, "PBE0-D3(BJ)": 41.0, "r²SCAN-D4": 34.6, "LC-ωPBE-D3(BJ)": 44.5, "CCSD(T)": 41.2, "ωB97M-V in C-PCM": 37.3}, {"member": "H₃O⁺ (hydrolysis)", "ωB97M-V": 22.6, "PBE0-D3(BJ)": 24.7, "r²SCAN-D4": 20.6, "LC-ωPBE-D3(BJ)": 25.2, "CCSD(T)": 25.8, "ωB97M-V in C-PCM": 15.1}, {"member": "HF", "ωB97M-V": 31.3, "PBE0-D3(BJ)": 33.9, "r²SCAN-D4": 18.1, "LC-ωPBE-D3(BJ)": 30.2, "CCSD(T)": 43.6, "ωB97M-V in C-PCM": 38.8}, {"member": "F⁻", "ωB97M-V": 61.0, "PBE0-D3(BJ)": 60.6, "r²SCAN-D4": 49.9, "LC-ωPBE-D3(BJ)": 70.6, "CCSD(T)": 64.1, "ωB97M-V in C-PCM": 58.5}, {"member": "HF₂⁻", "ωB97M-V": 47.8, "PBE0-D3(BJ)": 47.6, "r²SCAN-D4": 35.2, "LC-ωPBE-D3(BJ)": 53.6, "CCSD(T)": 56.5, "ωB97M-V in C-PCM": 52.5}, {"member": "two HF", "ωB97M-V": 10.3, "PBE0-D3(BJ)": 12.2, "r²SCAN-D4": 0.1, "LC-ωPBE-D3(BJ)": 10.9, "ωB97M-V in C-PCM": 16.2}, {"member": "H₂F₃⁻", "ωB97M-V": 21.5, "PBE0-D3(BJ)": 29.3, "r²SCAN-D4": 10.4, "LC-ωPBE-D3(BJ)": 29.9, "ωB97M-V in C-PCM": 34.8}, {"member": "HF with H₃O⁺", "ωB97M-V": -5.6, "PBE0-D3(BJ)": -1.8, "r²SCAN-D4": -7.1, "LC-ωPBE-D3(BJ)": -2.4, "ωB97M-V in C-PCM": -12.3}, {"member": "F⁻ with NH₄⁺", "ωB97M-V": 68.7, "PBE0-D3(BJ)": 64.4, "r²SCAN-D4": 59.8, "LC-ωPBE-D3(BJ)": 76.2, "ωB97M-V in C-PCM": 62.0}, {"member": "HF₂⁻ with NH₄⁺", "ωB97M-V": 25.5, "PBE0-D3(BJ)": 32.8, "r²SCAN-D4": 17.6, "LC-ωPBE-D3(BJ)": 31.5, "ωB97M-V in C-PCM": 34.5}, {"member": "HF with HCl", "ωB97M-V": -15.4, "PBE0-D3(BJ)": -4.8, "r²SCAN-D4": -10.5, "LC-ωPBE-D3(BJ)": -5.2, "ωB97M-V in C-PCM": -17.4}, {"member": "HF with H₃PO₄", "ωB97M-V": 19.9, "PBE0-D3(BJ)": 16.8, "r²SCAN-D4": 9.0, "LC-ωPBE-D3(BJ)": 20.3, "ωB97M-V in C-PCM": 31.3}, {"member": "H₃PO₄", "ωB97M-V": 31.6, "PBE0-D3(BJ)": 29.9, "r²SCAN-D4": 24.5, "LC-ωPBE-D3(BJ)": 30.4, "ωB97M-V in C-PCM": 34.8}, {"member": "H₂PO₄⁻", "ωB97M-V": 39.8, "PBE0-D3(BJ)": 35.8, "r²SCAN-D4": 28.8, "LC-ωPBE-D3(BJ)": 35.7, "ωB97M-V in C-PCM": 44.7}, {"member": "H₃PO₄ with H₃O⁺", "ωB97M-V": 42.0, "PBE0-D3(BJ)": 43.1, "r²SCAN-D4": 38.3, "LC-ωPBE-D3(BJ)": 41.7, "ωB97M-V in C-PCM": 42.9}, {"member": "water, helped by H₃PO₄", "ωB97M-V": 32.6, "PBE0-D3(BJ)": 30.8, "r²SCAN-D4": 24.1, "LC-ωPBE-D3(BJ)": 31.8, "ωB97M-V in C-PCM": 43.9}, {"member": "water, helped by NH₃", "ωB97M-V": 58.7, "PBE0-D3(BJ)": 53.2, "r²SCAN-D4": 41.6, "LC-ωPBE-D3(BJ)": 54.8}, {"member": "OH⁻ with N(CH₃)₄⁺", "ωB97M-V": 36.1, "PBE0-D3(BJ)": 40.7, "r²SCAN-D4": 34.7, "LC-ωPBE-D3(BJ)": 42.1, "ωB97M-V in C-PCM": 27.7}, {"member": "HO₂⁻, keeping its O–O bond", "ωB97M-V": 53.4, "PBE0-D3(BJ)": 53.7, "r²SCAN-D4": 41.7, "LC-ωPBE-D3(BJ)": 59.6, "CCSD(T)": 59.7, "ωB97M-V in C-PCM": 50.4}]}, {"quantity": "the free energy of the whole reaction with the neutral reagent, between separate molecules with no explicit water at 25 °C, in kJ/mol", "methods_and_checks": ["Each cluster is a free molecule, whose name gives the bond that breaks after a dash, or as atoms 1 and 2 of its SMILES, and one step's rate isn't a film's etch rate. The functionals' values are def2-TZVPD single points by PySCF 2.15.1, in SMD water unless another continuum is named, on B3LYP-D4's structures, which a learned potential proposed, and with B3LYP-D4's vibrations. Any CCSD(T) is Psi4 1.11's DLPNO, with MP2's correction to the basis limit and ωB97M-V's solvation. The separate reactants are the cluster alone, and the etchant with its waters, each at 1 mol/L but for water, which is pure.", "Against eight measured equilibria, ωB97M-V's net reactions are 28 kJ/mol (109%) too favourable for the four in which HF replaces a borate's OH, and 6 (47%) off on average for the rest.", {"for": ["HF"], "about": "Against the NBS tables (Wagman et al., J. Phys. Chem. Ref. Data 11, Suppl. 2, 1982), ωB97M-V in SMD hydrates a lone HF 14 kJ/mol (43%) too weakly, and a water 4 kJ/mol (16%) too strongly, which by itself makes the side with HF too high."}], "members": [{"member": "water", "ωB97M-V": 5.2, "PBE0-D3(BJ)": 5.5, "r²SCAN-D4": 4.6, "LC-ωPBE-D3(BJ)": 6.9, "CCSD(T)": 7.3, "ωB97M-V in C-PCM": 5.9}, {"member": "HF", "ωB97M-V": -33.1, "PBE0-D3(BJ)": -31.2, "r²SCAN-D4": -35.5, "LC-ωPBE-D3(BJ)": -30.6, "CCSD(T)": -31.0, "ωB97M-V in C-PCM": -29.8}, {"member": "H₃PO₄", "note": "The form of N[Si](O)(O)OP(=O)(O)O that is used has NH₃(Si) and O(P) in place of the named form's NH₂(Si) and OH(P), since none was found that is clearly lower by ωB97M-V.", "ωB97M-V": 0.4, "PBE0-D3(BJ)": -4.2, "r²SCAN-D4": -4.4, "LC-ωPBE-D3(BJ)": -3.6, "CCSD(T)": 0.9, "ωB97M-V in C-PCM": 10.0}], "agreement": {"margin": 4.0, "all methods": {"on_each_member's_sign": {"agree": 2, "disagree": 1}, "on_each_pair's_order": {"agree": 2, "disagree": 1}}, "PBE0-D3(BJ) against ωB97M-V": {"on_each_member's_sign": {"agree": 2, "disagree": 0, "too_close_to_tell": 1}, "on_each_pair's_order": {"agree": 3, "disagree": 0}, "mean_difference": -0.8, "mean_absolute_difference_as_percent_of_the_mean_size": 17.6, "mean_absolute_difference_in_changes_between_members_as_percent_of_their_mean_size": 17.0}, "r²SCAN-D4 against ωB97M-V": {"on_each_member's_sign": {"agree": 2, "disagree": 0, "too_close_to_tell": 1}, "on_each_pair's_order": {"agree": 3, "disagree": 0}, "mean_difference": -2.6, "mean_absolute_difference_as_percent_of_the_mean_size": 20.2, "mean_absolute_difference_in_changes_between_members_as_percent_of_their_mean_size": 11.0}, "LC-ωPBE-D3(BJ) against ωB97M-V": {"on_each_member's_sign": {"agree": 2, "disagree": 0, "too_close_to_tell": 1}, "on_each_pair's_order": {"agree": 3, "disagree": 0}, "mean_difference": 0.0667, "mean_absolute_difference_as_percent_of_the_mean_size": 21.2, "mean_absolute_difference_in_changes_between_members_as_percent_of_their_mean_size": 17.0}, "CCSD(T) against ωB97M-V": {"on_each_member's_sign": {"agree": 2, "disagree": 0, "too_close_to_tell": 1}, "on_each_pair's_order": {"agree": 3, "disagree": 0}, "mean_difference": 1.57, "mean_absolute_difference_as_percent_of_the_mean_size": 12.1, "mean_absolute_difference_in_changes_between_members_as_percent_of_their_mean_size": 4.2}, "ωB97M-V in C-PCM against ωB97M-V": {"on_each_member's_sign": {"agree": 2, "disagree": 0, "too_close_to_tell": 1}, "on_each_pair's_order": {"agree": 2, "disagree": 1}, "mean_difference": 4.53, "mean_absolute_difference_as_percent_of_the_mean_size": 35.1, "mean_absolute_difference_in_changes_between_members_as_percent_of_their_mean_size": 23.2}}}]}